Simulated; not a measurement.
{"formula": "Mg2ZnP2", "space_group": "P3m1", "property": "point defect", "of": {"defect": "P vacancy", "site": ["P", "1a", 0, 0, 0.6099]}, "method": {"name": "r²SCAN supercell at one k-point, searched from several starting structures in PBEsol, corrected for its size, and set against HSE06's band edges", "program": "VASP 6.6.1, with our DFT code for the band edges and the permittivity, and pydefect 0.10.1 for the correction", "known_error": "Seven anion vacancies' levels were 0.6 eV from measured ones on average; formation energies were 0.5 eV off for Schottky and Frenkel pairs, nearly all in halides, and a like calculation of neutral oxygen vacancies was 0.8 eV off."}, "notes": ["Charges from +3 to −1 were calculated, in a supercell of 50 atoms whose images lie 9.6 Å apart. There, at one mean-value k-point, away from Γ, VASP relaxed twelve defect structures with PBEsol, and then, with r²SCAN, the best at each charge that the defect held. A relaxation stops, often at its first step in the second functional, once it is predicted to gain under 4 meV more in the first or 8 meV in the second, and that gain is counted. One that runs out of steps may have up to 50 meV left. The size correction (after Kumagai and Oba) uses a static permittivity of 22 to 26 by axis. Of two sites it is on the one that is lowest at a charge of +3, by 0.13 eV in PBEsol. Its other charges were started only there, and on another site its levels may differ.", "The remaining notes are on the crystal's structure and ground state.", "The gap in r²SCAN is typically 20 to 30% too narrow, by our tests."], "caution": "Some of these results are doubtful; see the notes after them.", "values": {"host_band_gap_eV": 1.65, "stable_charges": [3, 2, 1, 0, -1], "further_charges_may_be_stable": true, "transition_levels": [{"charges": "+3/+2", "above_valence_band_eV": 0.1, "below_conduction_band_eV": 1.55}, {"charges": "+2/+1", "above_valence_band_eV": 0.27, "below_conduction_band_eV": 1.38}, {"charges": "+1/0", "above_valence_band_eV": 1.22, "below_conduction_band_eV": 0.43}, {"charges": "0/-1", "above_valence_band_eV": 1.32, "below_conduction_band_eV": 0.33}], "formation_energy_with_fermi_level_at_valence_band_top_eV": {"+3": 0.88, "+2": 0.98, "+1": 1.25, "0": 2.47, "-1": 3.79}, "formation_energy_with_fermi_level_in_mid_gap_eV": 2.07, "growth_for_these_energies": {"favours_the_defect": "most", "chemical_potentials_from_elements_at_0_K_eV": {"P": -0.8}, "in_equilibrium_with": ["the phases into which the crystal would decompose, in its place", "elemental Zn", "solid Mg₃P₂ from the Materials Project", "solid MgZn₂P₂ (structure by analogy)"]}, "opposite_growth": {"chemical_potentials_from_elements_at_0_K_eV": {"P": -0.35}, "in_equilibrium_with": ["the phases into which the crystal would decompose, in its place", "solid Mg₃P₂ from the Materials Project", "solid MgZn₂P₂ (structure by analogy)", "solid ZnP₂ from the Materials Project"], "adds_to_formation_energy_eV": 0.45}, "unpaired_electrons": {"+3": 0, "+2": 1, "+1": 0, "0": 1, "-1": 0}, "capture_of_a_carrier": {"charge_before": 0, "captures": "hole", "zero_phonon_line_eV": 1.22, "relaxation_energy_eV": 0.34, "mean_phonon_energy_meV": 27, "huang_rhys_factor": null, "classical_barrier_to_nonradiative_capture_eV": 0.57, "emission_peak_if_radiative_eV": 0.88, "emission_width_at_300_K_eV": 0.33}}, "structure": {"cell": {"a": 4.015, "c": 6.551}, "sites": [["Mg", "1a", 0, 0, 0], ["Mg", "1b", "1/3", "2/3", 0.3596], ["Zn", "1c", "2/3", "1/3", 0.7272], ["P", "1a", 0, 0, 0.6099], ["P", "1c", "2/3", "1/3", 0.1335]], "relaxed_in": "r²SCAN", "starting_structure": "a calculated one from the Materials Project"}, "ground_state": {"method": "r²SCAN", "program": "our DFT code", "energy_above_hull_meV_per_atom": 15, "magnetic_order": "none"}, "notes_on_the_results": {"notes": ["Aligned by the mean electrostatic potential, HSE06's valence-band top lies 0.27 eV below r²SCAN's, and its conduction-band bottom 0.02 eV above r²SCAN's, whose gap is 1.36 eV with the supercell's settings. Unless it is said below, a deep level stays put while those edges move, so its depth changes by that edge's shift.", "At a charge of +3, its 3 nearest Zn (at first 2.44 Å away) move about 0.55 Å outwards, and its 4 nearest Mg (at first 2.56 to 2.84 Å away) move about 0.15 Å outwards. At a charge of +2, with one unpaired electron, its 3 nearest Zn (at first 2.44 Å away) move about 0.35 Å outwards, and its 4 nearest Mg (at first 2.56 to 2.84 Å away) move by up to 0.2 Å outwards and 0.2 Å inwards. At a charge of +1, its 3 nearest Zn (at first 2.44 Å away) move about 0.15 Å outwards, and its 4 nearest Mg (at first 2.56 to 2.84 Å away) move by up to 0.1 Å outwards and 0.4 Å inwards. At a charge of 0, with one unpaired electron and 47% of the atoms' spin on two Zn, its 3 nearest Zn (at first 2.44 Å away) move by up to 0.2 Å outwards and 0.1 Å inwards, and its 4 nearest Mg (at first 2.56 to 2.84 Å away) move by up to 0.1 Å outwards and 0.5 Å inwards. At a charge of −1, its 3 nearest Zn (at first 2.44 Å away) move by up to 0.2 Å outwards and 0.4 Å inwards, and its 4 nearest Mg (at first 2.56 to 2.84 Å away) move by up to 0.1 Å outwards and 0.5 Å inwards.", "These energies put the crystal 15 meV per atom above its competing phases of other formulas, which is within the functional's error, so it is taken as level with them, which narrows the chemical potentials' range or fixes them.", "At a charge of 0 the defect can capture a hole from the valence-band top, which frees 1.22 eV. The atoms then move, by 7.6 amu^½ Å in mass-weighted distance, and give 0.34 eV to phonons, so the emission peaks at 0.88 eV. Of that relaxation, 0.13 eV is the correction for the cell's size, mostly for the ions' polarisation beyond it. The motion and its forces are only those within the cell. By the forces that set off that motion, the phonons' mean energy is 27 meV, and so the Huang–Rhys factor is 13. That makes the band 0.23 eV wide at half its height in the cold, and 0.33 eV at 300 K. The two states' parabolas cross 0.57 eV up, which is the classical barrier to capture without light. Any error in HSE06's gap passes into these energies. Stiff modes rule the phonons' mean energy, and far softer ones the atoms' motion, so that Huang–Rhys factor can't be trusted. In our tests in GaN, this method's emission peaks were 0.15 to 0.9 eV too low.", "That near the valence-band top, and at so high a charge, (+3/+2) and (+2/+1) may not lie in the gap at all, given the error of the correction for the cell's size.", "With the Fermi level at the conduction-band bottom, Zn on P's site and a distant vacancy of Zn together cost 1.6 eV less, so there this vacancy may turn into such a pair. A separate search, for the crystal's doping limits, found this defect lower, with a formation energy at the valence-band top of 0.77 eV at a charge of +1, though perhaps on another site. So a stable charge or a level may be missing or wrong here.", "The level (+3/+2) lies inside r²SCAN's own valence band, and would leave the gap if it moved with that edge to HSE06's. The charges +2 and 0 are stable by 0.09 eV at most, which is within this method's error, so they may not all be stable."]}, "run_times": {"this_property": ["Our DFT code, r²SCAN single point (5 atoms, 144 k-points): 5 s on 4 vCPUs (AMD EPYC).", "Our DFT code, HSE06 single point with band energies (5 atoms, 196 k-points, bands at 3 k-points): 33 s on 16 vCPUs (AMD EPYC).", "Our DFT code, r²SCAN single point with band energies (5 atoms, 243 k-points, bands at 4 k-points): 6 s on 4 vCPUs (AMD EPYC).", "Our DFT code, r²SCAN DFPT Γ-point phonons, permittivity and Born charges with their ground state (5 atoms, 196 k-points, 600-point k-mesh for the density and further k-points of its own for the field's response): 52 s on 4 vCPUs (AMD EPYC 9R45).", "pydefect, finite-size charge corrections, 15 runs: 2 to 3 s each on 4 vCPUs (AMD EPYC), summing to 32 s.", "Its runs, timed or not, include those on the perfect crystal, and any on an element, but not those behind its hull of competing phases."]}}